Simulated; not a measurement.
{"formula": "ZrFeC", "space_group": "P-62m", "property": "relaxed structure and formation energy", "method": {"name": "r²SCAN", "program": "dft", "known_error": "On magnetic metals in our tests, it missed measured formation enthalpies by 0.08 eV per atom and volumes by 2% on average. Its competing phases and elements may have used any of our builds. Put on one zero, their energies agreed within 0.13 meV per atom in nine of ten, but about one magnetic run in fifty ended in another state."}, "notes": ["A learned potential took the relaxation's first steps, and DFT finished it. No distortion of lower symmetry was looked for, except any that an order of spins or orbitals brings, so the crystal may be unstable against one.", "The hull is built from a list of measured and predicted phases of these elements, in the same method. Most of those were relaxed by a learned potential and then loosely by DFT, which in a few left the potential's cell as it was.", "In our tests the cohesive energies of 22 transition metals missed by 0.4 eV per atom on average, and a compound carries its elements' errors in proportion.", "The states at the Fermi level are averaged over about 0.1 eV.", "A label such as C1 counts that element's sites, in the structure's order.", "Our list of phases has no other structure of this formula, so none was compared.", "r²SCAN puts the magnetic metals Cr, Fe and Co too low in energy beside many of their compounds, so one that has been made can seem unstable, most of all where that element is among its competing phases. In our tests, the formation energies of CoSb, Co₂P, Zr₂Co, HfCo₂, FeGe, FeSi and Cr₃Si lay about 0.1 to 0.2 eV per atom above measured ones, but those of Pt's alloys with Cr or Fe (CrPt₃, FePt, FePt₃ and Fe₃Pt) lay about as far below.", "r²SCAN can give a metal moments that are too large, or that the real one lacks, and can choose the wrong order."], "caution": "Some of these results are doubtful; see the notes after them.", "values": {"formation_energy_eV_per_atom": -0.245, "energy_above_hull_meV_per_atom": 423, "cohesive_energy_eV_per_atom": 6.23, "band_gap_eV": 0.0, "states_at_fermi_level_per_eV_per_atom": 0.36, "unenhanced_sommerfeld_coefficient_mJ_per_K2_per_mol_of_atoms": 0.84, "density_g_per_cm3": 7.62, "volume_Å3_per_atom": 11.55, "magnetic_order": "antiferromagnetic", "kind_of_order_is_decided_in_this_method": false, "net_moment_μB_per_formula_unit": 0.0, "dimensions_of_bonding": 3, "is_polar": false, "nearest_neighbours_Å": {"Fe–C": 2.16, "Zr–C": 2.45}, "neighbours": {"Zr": "5 C (4 at 2.45 and 1 at 2.50 Å), 6 Fe at 2.70 Å and 6 Zr at 3.21 Å", "Fe": "4 C (2 at 2.16 and 2 at 2.39 Å), 2 Fe at 2.50 Å and 6 Zr at 2.70 Å [FeC₄ tetrahedron, uneven bonds, angles 95 to 117°]", "C1": "6 Fe at 2.16 Å and 3 Zr at 2.50 Å [CFe₆Zr₃ tricapped trigonal prism]", "C2": "3 Fe at 2.39 Å and 6 Zr at 2.45 Å"}, "lowest_mixture_of_other_formulas": [{"formula": "ZrC", "space_group": "Fm-3m", "share_of_atoms": 0.667, "formation_energy_eV_per_atom": -1.003, "structure_is_from": "the Materials Project"}, {"formula": "Fe", "share_of_atoms": 0.333}], "energy_above_that_mixture_meV_per_atom": 423}, "structure": {"cell": {"a": 6.116, "c": 3.21}, "sites": [["Zr", "3f", 0.408, 0, 0], ["Fe", "3g", 0.7638, 0, 0.5], ["C", "1a", 0, 0, 0], ["C", "2d", "1/3", "2/3", 0.5]], "relaxed_in": "r²SCAN", "before_relaxation": {"source": "a guess, made by putting other elements into a known structure and scaling its cell", "space_group": "P-62m", "cell": {"a": 5.907, "c": 3.243}, "sites": [["Zr", "3f", 0.4104, 0, 0], ["Fe", "3g", 0.7487, 0, 0.5], ["C", "1a", 0, 0, 0], ["C", "2d", "1/3", "2/3", 0.5]]}}, "notes_on_the_results": {"notes": ["Through its 5 C, Zr shares edges with 6 Zr and 6 Fe, and corners with 10 Zr (Zr–C–Zr 120 to 136°) and 6 Fe. Through its 4 C, Fe shares edges with 6 Zr and 2 Fe, and corners with 6 Zr and 10 Fe (Fe–C–Fe 96 to 141°).", "The formation energy is relative to ω-Zr (lower in r²SCAN than its usual form), ferromagnetic bcc Fe and graphite.", "The magnetic order is undecided, since the lowest states are too close to rank with confidence.", "In its magnetic order, a distortion strains the crystal by up to 0.3% and shifts atoms by up to 0.02 Å, which is averaged out in the structure that is given."]}, "run_times": {"relaxation_and_ground_state": ["The learned potential PET-OMat, first guess at the structure, which DFT may not use (9 atoms): 10 s on 4 vCPUs (AMD EPYC).", "r²SCAN single point, 3 runs (9 atoms, spin-polarised): from 18 s (112 k-points) to 97 s (960 k-points) on 4 vCPUs (AMD EPYC), summing to 2.7 min.", "r²SCAN single point, 2 runs (18 atoms, spin-polarised, light settings): 2.9 min (288 k-points) and 3.0 min (294 k-points) on 16 vCPUs (AMD EPYC).", "r²SCAN relaxation, 5 runs (spin-polarised): from 13 s (9 atoms, 396 k-points, 8 steps) to 22 s (9 atoms, 432 k-points, 6 steps) on 16 vCPUs (AMD EPYC), summing to 85 s.", "r²SCAN single point, 9 runs: from 11 s (9 atoms, 112 k-points, spin-polarised) to 34 s (18 atoms, 6×6×6 k-mesh, spin-polarised, light settings) on 4 vCPUs (AMD EPYC), summing to 3.4 min.", "r²SCAN single point, 11 runs (spin-polarised): from 19 s (18 atoms, 216 k-points, light settings) to 58 s (18 atoms, 288 k-points, light settings) on 16 vCPUs, summing to 5.8 min.", "r²SCAN relaxation (9 atoms, 396 k-points, spin-polarised, 9 steps): 80 s on 16 vCPUs (AMD EPYC).", "r²SCAN single point with band energies (18 atoms, 480 k-points, bands at 202 k-points, spin-polarised): 85 s on 16 vCPUs (AMD EPYC).", "Together these used 4.6 vCPU-hours."]}}